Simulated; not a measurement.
{"formula": "Sr2RhAl", "space_group": "R3m", "property": "relaxed structure and formation energy", "method": {"name": "r²SCAN+rVV10", "program": "dft", "known_error": "On layered crystals in our tests, it missed measured formation enthalpies by 0.08 eV per atom and volumes by 1.9% on average. Its competing phases and elements may have used any of our builds. Put on one zero, their energies agreed within 0.13 meV per atom in nine of ten, but about one magnetic run in fifty ended in another state."}, "notes": ["A learned potential took the relaxation's first steps, and DFT finished it. No distortion of lower symmetry was looked for, except any that an order of spins or orbitals brings, so the crystal may be unstable against one.", "The hull is built from a list of measured and predicted phases of these elements, in the same method. Most of those were relaxed by a learned potential and then loosely by DFT, which in a few left the potential's cell as it was.", "In our tests the cohesive energies of 22 transition metals missed by 0.4 eV per atom on average, and a compound carries its elements' errors in proportion.", "The states at the Fermi level are averaged over about 0.1 eV.", "A label such as Sr1 counts that element's sites, in the structure's order.", "The formation energy is relative to fcc Sr (ferromagnetic in r²SCAN+rVV10, unlike the real metal; the moments lower that metal by about 8 meV per Sr atom), fcc Rh and fcc Al.", "Our list of phases has no other structure of this formula, so none was compared."], "structure": {"cell": {"a": 4.26, "c": 25.003}, "sites": [["Sr", "3a", 0, 0, 0], ["Sr", "3a", 0, 0, 0.1753], ["Rh", "3a", 0, 0, 0.4207], ["Al", "3a", 0, 0, 0.7544]], "relaxed_in": "r²SCAN+rVV10", "before_relaxation": {"source": "a calculated one from the Alexandria database", "space_group": "R3m", "cell": {"a": 4.297, "c": 24.817}, "sites": [["Sr", "3a", 0, 0, 0], ["Sr", "3a", 0, 0, 0.1769], ["Rh", "3a", 0, 0, 0.4216], ["Al", "3a", 0, 0, 0.7552]]}}, "values": {"formation_energy_eV_per_atom": -0.434, "energy_above_hull_meV_per_atom": 143, "cohesive_energy_eV_per_atom": 3.8, "band_gap_eV": 0.0, "states_at_fermi_level_per_eV_per_atom": 0.66, "unenhanced_sommerfeld_coefficient_mJ_per_K2_per_mol_of_atoms": 1.57, "density_g_per_cm3": 3.87, "volume_Å3_per_atom": 32.75, "magnetic_order": "none", "dimensions_of_bonding": 2, "is_polar": true, "nearest_neighbours_Å": {"Rh–Al": 2.46, "Sr–Al": 3.29, "Sr–Rh": 3.29}, "neighbours": {"Sr1": "3 Rh at 3.29 Å, 3 Al at 3.29 Å and 7 Sr (6 at 4.26 and 1 at 4.38 Å)", "Sr2": "3 Al at 3.29 Å, 3 Rh at 3.30 Å and 7 Sr (6 at 4.26 and 1 at 4.38 Å)", "Rh": "3 Al at 2.46 Å and 6 Sr (3 at 3.29 and 3 at 3.30 Å)", "Al": "3 Rh at 2.46 Å and 6 Sr at 3.29 Å"}, "lowest_mixture_of_other_formulas": [{"formula": "RhAl", "space_group": "Pm-3m", "share_of_atoms": 0.5, "formation_energy_eV_per_atom": -1.155, "structure_is_from": "the Materials Project"}, {"formula": "Sr", "share_of_atoms": 0.5}], "energy_above_that_mixture_meV_per_atom": 143}, "notes_on_the_results": {"notes": ["The strongest bonds, judged by their lengths, form layers, and the shortest contact between those is Sr–Sr at 4.65 Å.", "No moments survive from a start with parallel spins. The first, coarse run had moments, which died in the relaxation."]}, "run_times": {"relaxation_and_ground_state": ["The learned potential PET-MAD, first guess at the structure, which DFT may not use (4 atoms): 8 s on 4 vCPUs (Intel Xeon).", "r²SCAN+rVV10 single point, 3 runs (4 atoms): from 8 s (256 k-points, light settings) to 19 s (81 k-points, spin-polarised) on 4 vCPUs (Intel Xeon), summing to 41 s.", "r²SCAN+rVV10 relaxation, 2 runs (4 atoms): 22 s (338 k-points, spin-polarised, 5 steps) and 23 s (2,048 k-points, 4 steps) on 16 vCPUs (Intel Xeon).", "r²SCAN+rVV10 single point with band energies (4 atoms, 392 k-points, bands at 180 k-points): 41 s on 4 vCPUs (Intel Xeon).", "Together these used 18 vCPU-minutes."]}}